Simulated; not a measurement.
{"formula": "CsCaAlTe3", "space_group": "Cmcm", "property": "Bader charges", "method": {"name": "r²SCAN+rVV10, with Bader's analysis of the density", "program": "our DFT code", "known_error": "In our tests on over 100 crystals, our DFT code's and VASP's mean charges of an element differed by 0.01 e in the median, and by about 0.3 e at most, in perchlorates, where our DFT code's match a calculation with all the electrons."}, "notes": ["A Bader charge is not an oxidation state: in a salt it's usually smaller, and in an alloy it also counts how the atoms share the space.", "Our own script averages the atoms' charges, and gives any maximum of the density on a bond between two like atoms of a non-metal or metalloid to those atoms.", "The values leave out spin–orbit coupling.", "The remaining notes are on the crystal's structure and ground state.", "The gap in r²SCAN+rVV10 is typically 20 to 30% too narrow, by our tests.", "With spin–orbit coupling a gap in r²SCAN+rVV10 is usually too narrow, so it needn't be nearer the real one than the gap without."], "values": {"mean_charges_e": {"Cs": 0.79, "Ca": 1.46, "Al": 1.94, "Te": -1.4}, "mean_basin_volumes_Å3": {"Cs": 40.3, "Ca": 14.4, "Al": 8.8, "Te": 53.4}}, "structure": {"cell": {"a": 4.4, "b": 16.898, "c": 12.045}, "sites": [["Cs", "4c", 0, 0.2609, 0.25], ["Ca", "4a", 0, 0, 0], ["Al", "4c", 0, 0.5466, 0.25], ["Te", "4c", 0, 0.9477, 0.25], ["Te", "8f", 0, 0.3743, 0.567]], "relaxed_in": "r²SCAN+rVV10", "starting_structure": "a calculated one from the Open Quantum Materials Database"}, "ground_state": {"method": "r²SCAN+rVV10", "program": "our DFT code", "energy_above_hull_meV_per_atom": 27, "magnetic_order": "none"}, "run_times": {"this_property": ["Our DFT code, r²SCAN+rVV10 single point with Bader charges (12 atoms, 120 k-points): 12 s on 16 vCPUs (Intel Xeon)."]}}